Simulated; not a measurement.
{"formula": "Ba6AuI3Br2", "space_group": "C2/m", "property": "orbital make-up of the electronic states", "method": {"name": "r²SCAN+rVV10, with Löwdin's projections of the states", "program": "our DFT code", "known_error": "In our tests on 61 crystals, our DFT code and VASP agreed within 0.05 eV on a centre and 1 point on a share nine times in ten, but another choice of orbitals often changes a share by 10 to 60% of itself, and typically moves a centre by 0.1 eV, or by 0.3 for an early metal's d and 0.7 for a metal's p."}, "notes": ["Our DFT code projects the states on free atoms' orbitals, made orthogonal by Löwdin's method, and our own script averages over energy, so counts and shares are approximate.", "A shell's centre is the mean energy of the middle 80% of its filled states, over all its element's atoms, and its marks are the means around their 10% and 90% points. Its count includes its share of the bonds, so a formally empty shell has one too.", "Energies are from the Fermi level, and states are counted down to −12 eV, or −17 for Ba 5p, I 5p and Br 4p. A shell may have gaps between its marks, so its centre is a mean and needn't be a level. Weight in a distant band can pull a mark far out, and the centre too.", "Densities of states are of both spins, and are converged to about 5%, except beside narrow peaks and in dips. Those at the Fermi level are averaged over about 0.1 eV, so beside a steep edge they take in its tail.", "The rest of the states lies in shells that aren't named, such as most elements' outer s, or in no orbital, as between the atoms. Most metals' empty p shells aren't projected on, so their neighbours' counts and shares take in part of that weight.", "The empty d shell of Ba is projected on for the shares, and not for the counts.", "The d shell of Ba is wide enough to take in part of the neighbours' states, so its weight at the Fermi level can be too high.", "These states are calculated without spin–orbit coupling, which would split Au 5d, Ba 5p, Br 4p and I 5p.", "The remaining notes are on the crystal's structure and ground state.", "Without a U, r²SCAN+rVV10 can turn an insulating oxide or halide with moments into a metal.", "r²SCAN+rVV10 can give a metal moments that are too large, or that the real one lacks, and can choose the wrong order."], "values": {"filled_shells": {"Ba 5p": {"electrons_per_atom": 6.0, "centre_eV": -14.99, "lower_mark_eV": -15.3, "upper_mark_eV": -14.6}, "Au 5d": {"electrons_per_atom": 9.8, "centre_eV": -4.69, "lower_mark_eV": -4.8, "upper_mark_eV": -4.6}, "I 5p": {"electrons_per_atom": 5.7, "centre_eV": -5.54, "lower_mark_eV": -6.1, "upper_mark_eV": -5.2}, "Br 4p": {"electrons_per_atom": 5.7, "centre_eV": -6.26, "lower_mark_eV": -6.5, "upper_mark_eV": -5.8}}, "states_at_the_fermi_level_per_eV_per_atom": 0.57, "mean_states_per_eV_per_atom_in_ranges_from_the_fermi_level": {"−1.5 to 0 eV": 0.33, "−0.3 to 0 eV": 0.54, "0 to 0.3 eV": 0.64, "0 to 1.5 eV": 0.81}, "shares_at_the_fermi_level_percent": {"Ba 5d": 81, "I 5p": 2, "Br 4p": 1, "Au 5d": 1, "the rest": 15}, "states_at_the_fermi_level_per_eV_per_atom_of_its_element": {"Ba 5d": 0.93, "Au 5d": 0.056, "I 5p": 0.043, "Br 4p": 0.044}}, "structure": {"cell": {"a": 8.264, "b": 14.233, "c": 8.516, "beta": 108.71}, "sites": [["Ba", "4i", 0.2461, 0, 0.7682], ["Ba", "8j", 0.2358, 0.1615, 0.2246], ["Au", "2a", 0, 0, 0], ["I", "2d", 0, 0.5, 0.5], ["I", "4h", 0, 0.1736, 0.5], ["Br", "4g", 0, 0.3345, 0]], "relaxed_in": "r²SCAN+rVV10", "starting_structure": "a calculated one from the Alexandria database"}, "ground_state": {"method": "r²SCAN+rVV10", "program": "our DFT code", "energy_above_hull_meV_per_atom": 36, "magnetic_order": "antiferromagnetic"}, "notes_on_the_results": {"notes": ["Within 1.5 eV of the Fermi level the density of states, per eV and atom and averaged over about 0.1 eV, is highest (1.02) at the upper end of that range. Unaveraged, it is under 0.002, as in a gap or a very light band, from about −3.47 to −0.87 eV."]}, "run_times": {"this_property": ["Our DFT code, r²SCAN+rVV10 single point with density of states, 2 runs (24 atoms, 80 k-points, 288-point k-mesh for the density of states, spin-polarised): 8.9 to 15 min each on 16 vCPUs (Intel Xeon).", "Of these, the runs added for the analysis of the shells (methods run: r²SCAN+rVV10) used 4.1 vCPU-hours.", "Of these, the runs added for the analysis of the Fermi level (methods run: r²SCAN+rVV10) used 2.4 vCPU-hours.", "A calculation may also rest on runs that weren't added for it."]}}